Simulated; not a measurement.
{"formula": "Ba3CaNi", "space_group": "Pm-3m", "property": "Bader charges", "method": {"name": "r²SCAN, with Bader's analysis of the density", "program": "our DFT code", "known_error": "In our tests on over 100 crystals, our DFT code's and VASP's mean charges of an element differed by 0.01 e in the median, and by about 0.3 e at most, in perchlorates, where our DFT code's match a calculation with all the electrons."}, "notes": ["A Bader charge is not an oxidation state: in a salt it's usually smaller, and in an alloy it also counts how the atoms share the space.", "Our own script averages the atoms' charges, and gives any maximum of the density on a bond between two like atoms of a non-metal or metalloid to those atoms.", "Electrons between the atoms, as in an electride, count as an atom's unless the density has a maximum there."], "structure": {"cell": {"a": 6.206}, "sites": [["Ba", "3c", 0, 0.5, 0.5], ["Ca", "1a", 0, 0, 0], ["Ni", "1b", 0.5, 0.5, 0.5]], "relaxed_in": "r²SCAN", "starting_structure": "a calculated one from the Alexandria database"}, "values": {"mean_charges_e": {"Ba": 0.83, "Ca": -0.99, "Ni": -1.49}, "mean_basin_volumes_Å3": {"Ba": 40.7, "Ca": 80.1, "Ni": 36.7}}, "ground_state": {"method": "r²SCAN", "program": "our DFT code", "energy_above_hull_meV_per_atom": 105, "magnetic_order": "none"}, "run_times": {"this_property": ["Our DFT code, r²SCAN single point with Bader charges (5 atoms, 500 k-points): 16 s on 4 vCPUs (Intel Xeon)."]}}